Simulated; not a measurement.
{"formula": "SrF2", "space_group": "Pnma", "property": "electric field gradients and quadrupole couplings", "method": {"name": "r²SCAN", "program": "dft", "known_error": "In our tests on 74 crystals, 83 quadrupole couplings of various elements lay typically 10% from the measured ones, and within 25% four times in five, though small ones can be far off."}, "notes": ["The gradients are for atoms at rest. Vzz is the tensor's principal value of largest size. A coupling is the size of eQVzz/h, for the isotope's tabulated quadrupole moment Q (Stone, IAEA, INDC(NDS)-0833, 2021). A site's number counts its element's sites in the structure's order.", "The remaining notes are on the crystal's structure and ground state.", "A crystal with this formula and space group has been made, but this one began from another, predicted structure, and needn't have the same arrangement of atoms.", "The gap of a halide in r²SCAN is typically 25 to 35% too narrow, by our tests."], "values": {"sites": {"Sr": {"Vzz_1e21_V_per_m2": -4.42, "asymmetry": 0.73, "Vzz_axis": "at 13° to its shortest bond (to F)", "isotope": "87Sr", "quadrupole_coupling_size_MHz": 32.6, "highest_NQR_line_MHz": 5.19}, "F1": {"Vzz_1e21_V_per_m2": 1.2, "asymmetry": 0.33}, "F2": {"Vzz_1e21_V_per_m2": -1.38, "asymmetry": 0.09}}}, "structure": {"cell": {"a": 6.282, "b": 3.779, "c": 7.42}, "sites": [["Sr", "4c", 0.2482, 0.25, 0.1144], ["F", "4c", 0.357, 0.25, 0.4286], ["F", "4c", 0.474, 0.25, 0.832]], "relaxed_in": "r²SCAN", "starting_structure": "a calculated one from the Materials Project"}, "ground_state": {"method": "r²SCAN", "program": "dft", "energy_above_hull_meV_per_atom": 27, "magnetic_order": "none"}, "notes_on_the_results": {"notes": ["The remaining notes are on the crystal's structure and ground state.", "The crystal lies 27 meV per atom above another structure of this formula, a measured one (COD 9009043) in space group Fm-3m."]}, "run_times": {"this_property": ["r²SCAN single point with electric field gradients (12 atoms, 224 k-points): 11 s on 4 vCPUs (Intel Xeon)."]}}